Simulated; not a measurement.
{"formula": "RbI", "space_group": "Fm-3m", "property": "the electronic permittivity and Born charges in a chosen functional, on the same structure", "method": {"name": "the electrons' response, starting from the crystal as relaxed in r²SCAN+rVV10", "program": "our DFT code", "settings": {"functional": "r2scan"}, "run_in": "r²SCAN", "as_run": ["Our DFT code calculated the response to a field by perturbation theory in r²SCAN, on the structure from r²SCAN+rVV10."], "by_quantity": ["birefringence: r²SCAN, on the structure from r²SCAN+rVV10, of the electrons alone, at long wavelengths; in size", "electronic permittivity: r²SCAN, on the structure from r²SCAN+rVV10", "refractive index: r²SCAN, on the structure from r²SCAN+rVV10, of the electrons alone, at long wavelengths"], "in_general": "Perturbation theory in the chosen functional, with no U, gives the electrons' response to a uniform field, with local fields and exchange and correlation. The structure and magnetic order stay the ground state's, so a difference between functionals is the electrons' alone. Against about 20 crystals' measurements, the mean permittivity in PBEsol was typically 10% high, in r²SCAN 4% high and in HSE06 2% off, more at narrow gaps. Our DFT code, or in a repeat VASP, gives the permittivity and the Born charges, and our own scripts impose the crystal's symmetry and the charges' sum rule, and take square roots for the indices."}, "notes": ["Our DFT code calculated the response to a field by perturbation theory in r²SCAN, on the structure from r²SCAN+rVV10."], "structure": {"cell": {"a": 7.303}, "sites": [["Rb", "4a", 0, 0, 0], ["I", "4b", 0.5, 0.5, 0.5]], "relaxed_in": "r²SCAN+rVV10", "starting_structure": "a measured one from the Crystallography Open Database"}, "values": {"electronic_permittivity_in_r²SCAN": 2.7, "refractive_index_in_r²SCAN": 1.643, "birefringence_in_r²SCAN": 0}, "notes_on_the_results": {"notes": ["Electronic permittivity ε∞, with the ions held: 2.70. Well below the gap and above the vibrations, the mean gives a refractive index of 1.643.", "Born charges in e, as means over directions: Rb +1.13, I −1.13."]}, "run_times": {"this_calculation": ["Our DFT code, r²SCAN single point (2 atoms, 5×5×5 k-mesh): 3 s on 4 vCPUs (Intel Xeon).", "Our DFT code, r²SCAN DFPT permittivity and Born charges with their ground state (2 atoms, 5×5×5 k-mesh, 6×6×6 k-mesh for the field's response in a reduced basis): 86 s on 4 vCPUs (Intel Xeon).", "Together these used 5.9 vCPU-minutes."]}}